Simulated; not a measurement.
{"formula": "Zr2ON2", "space_group": "C2/m", "property": "orbital make-up of the electronic states", "method": {"name": "r²SCAN, with Löwdin's projections of the states", "program": "our DFT code", "known_error": "In our tests on 61 crystals, our DFT code and VASP agreed within 0.05 eV on a centre and 1 point on a share nine times in ten, but another choice of orbitals often changes a share by 10 to 60% of itself, and typically moves a centre by 0.1 eV, or by 0.3 for an early metal's d and 0.7 for a metal's p."}, "notes": ["Our DFT code projects the states on free atoms' orbitals, made orthogonal by Löwdin's method, and our own script averages over energy, so counts and shares are approximate.", "A shell's centre is the mean energy of the middle 80% of its filled states, over all its element's atoms, and its marks are the means around their 10% and 90% points. Its count includes its share of the bonds, so a formally empty shell has one too.", "What a shell has below the lowest energy that is counted, as in the 2s bands of N, O and F, is left out, so its count can be short.", "Energies are from the valence-band top, and states are counted down to −12 eV. A shell may have gaps between its marks, so its centre is a mean and needn't be a level. Weight in a distant band can pull a mark far out, and the centre too.", "The shares of the highest filled and the lowest empty state are means over any states that are degenerate with them. Those within 0.3 eV can differ, since a flatter band nearby can outweigh that state.", "The rest of the states lies in shells that aren't named, such as most elements' outer s, or in no orbital, as between the atoms. Most metals' empty p shells aren't projected on, so their neighbours' counts and shares take in part of that weight.", "The remaining notes are on the crystal's structure and ground state.", "The gap in r²SCAN is typically 20 to 30% too narrow, by our tests."], "structure": {"cell": {"a": 10.667, "b": 4.249, "c": 6.914, "beta": 116.29}, "sites": [["Zr", "4i", 0.0205, 0, 0.2814], ["Zr", "4i", 0.326, 0, 0.9058], ["O", "4i", 0.1367, 0, 0.6178], ["N", "4i", 0.1586, 0, 0.0424], ["N", "4i", 0.4686, 0, 0.7741]], "relaxed_in": "r²SCAN", "starting_structure": "a calculated one from the Alexandria database"}, "values": {"filled_shells": {"Zr 4d": {"electrons_per_atom": 1.9, "centre_eV": -3.02, "lower_mark_eV": -4.5, "upper_mark_eV": -1.2}, "O 2p": {"electrons_per_atom": 4.9, "centre_eV": -3.48, "lower_mark_eV": -4.7, "upper_mark_eV": -1.5}, "N 2p": {"electrons_per_atom": 4.2, "centre_eV": -2.0, "lower_mark_eV": -3.8, "upper_mark_eV": -0.5}}, "shares_within_0.3_eV_of_the_valence_band_top_percent": {"N 2p": 84, "Zr 4d": 7, "O 2p": 4, "the rest": 4}, "shares_within_0.3_eV_of_the_conduction_band_bottom_percent": {"Zr 4d": 83, "N 2p": 10, "O 2p": 3, "the rest": 4}, "shares_of_the_highest_filled_state_percent": {"N 2p": 89, "Zr 4d": 4, "O 2p": 3, "the rest": 4}, "shares_of_the_lowest_empty_state_percent": {"Zr 4d": 86, "N 2p": 8, "O 2p": 3, "the rest": 3}}, "ground_state": {"method": "r²SCAN", "program": "our DFT code", "energy_above_hull_meV_per_atom": 89, "magnetic_order": "none"}, "notes_on_the_results": {"notes": ["The remaining notes are on the crystal's structure and ground state.", "The crystal lies 89 meV per atom above another structure of this formula, one from the Materials Project in space group P1."]}, "run_times": {"this_property": ["Our DFT code, r²SCAN single point with density of states (10 atoms, 196 k-points, 1,764-point k-mesh for the density of states): 32 s on 16 vCPUs (Intel Xeon)."]}}